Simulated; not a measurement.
{"material": "amorphous Ba₀.₈La₀.₂O₁.₁ on 4H-SiC", "family": "amorphous insulators on GaN and silicon carbide", "design": {"channel": "4H-SiC", "host": "Ba", "guest": "La", "share": 0.2, "nitrogen": 0}, "what": "one periodic stack of amorphous Ba₀.₈La₀.₂O₁.₁ and 4H-SiC(0001), with two interfaces", "formula": "Ba32La8C120H24O56Si120", "method": "Quenched from the melt with the learned potential PET-MAD, and partly relaxed in r²SCAN with the channel's inner planes held. The barriers use this stack's line-up, HSE06 edges for the channel, and dielectric-dependent PBE0 edges for the vibrating glass. The channel is two mirrored halves, whose backs are capped with hydrogen and face each other across a gap.", "check_against_measurements": {"summary": "Barriers for holes were compared with 18 photoemission values from three groups, mostly of simple oxides on GaN. A change of insulator within one group's values was 0.63 eV off, against 1.03 eV for predicting no change, but among the metal oxides alone it was hardly better than predicting no change. Barriers for electrons failed the same check (1.6 eV off, no better than no change), and oxynitrides, the interface's own dipole and the other properties are unchecked.", "properties": {"barrier for holes": {"bar": "missed, with an error in a change of 0.63 eV, where 0.5 was allowed and predicting no change gives 1.03", "least_change_taken_as_resolved": "0.65 eV"}}, "failed": {"barrier for electrons": "an error in a change of 1.63 eV, against a bar of 0.50 and 1.60 for predicting no change"}}, "known_limit": "Against 12 measured cases on GaN and SiC, ten of this method's conduction edges were within about 0.8 eV, as often high as low. MgO's was about 3 eV too low, and that of an oxide of Al and Ti 1.5 eV too high. So a change in the barrier for electrons between insulators was no better than predicting none.", "caveats": ["By our own rule, a cell is partly crystallised if its cations' strongest Bragg peak is over half a perfect crystal's. Glassy ones have 0.15 to 0.4 of it, and some lie between.", "The hybrid's gaps of these glasses can miss those of real films by about 2 eV either way. Silica's is 9.9 eV against a measured 8.9 (Afanas'ev and Stesmans, 2000), and MgO's barriers on GaN are 2.3 eV for holes and 0.1 for electrons, against a measured 1.2 and 2.8 (Supardan and colleagues, 2019)."], "quench_ps": 13.8, "partly_crystallised": false, "strongest_bragg_peak_of_the_cations": 0.293, "barriers_ev": {"electrons": 0.181, "holes": 0.888}, "r2scan_gap_at_one_k_point_ev": 0.81, "largest_force_left_ev_angstrom": 0.071, "structure_from_learned_potential": {"lattice_angstrom": [[9.228, 5.328, 0.0], [-9.228, 5.328, 0.0], [0.0, 0.0, 53.546]], "sites_fractional": [["Si", 0.0013, 0.5023, 0.5143], ["Si", 0.1672, 0.8332, 0.5137], ["Si", 0.9976, 0.0054, 0.5141], ["Si", 0.1657, 0.3356, 0.502], ["Si", 0.3319, 0.6662, 0.5132], ["Si", 0.3327, 0.1732, 0.5131], ["Si", 0.498, 0.4979, 0.5133], ["Si", 0.6679, 0.8378, 0.5144], ["Si", 0.5011, 0.0004, 0.5034], ["Si", 0.6583, 0.3275, 0.5125], ["Si", 0.8304, 0.6674, 0.515], ["Si", 0.8343, 0.1679, 0.5131], ["C", 0.1666, 0.6676, 0.5008], ["C", 0.3334, 0.0036, 0.5007], ["C", 0.1653, 0.1668, 0.4996], ["C", 0.3343, 0.5026, 0.4996], ["C", 0.4991, 0.8315, 0.5002], ["C", 0.4973, 0.334, 0.4998], ["C", 0.6647, 0.6683, 0.5017], ["C", 0.8323, 0.0016, 0.5007], ["C", 0.6689, 0.1674, 0.4993], ["C", 0.831, 0.4986, 0.502], ["C", 0.0001, 0.8362, 0.5021], ["C", 0.9979, 0.3353, 0.4999], ["Si", 0.1658, 0.6667, 0.4655], ["Si", 0.3323, 0.0006, 0.4644], ["Si", 0.1663, 0.1653, 0.4641], ["Si", 0.3348, 0.5016, 0.464], ["Si", 0.5001, 0.832, 0.4644], ["Si", 0.5, 0.3342, 0.465], ["Si", 0.6674, 0.6671, 0.466], ["Si", 0.833, 0.9993, 0.4655], ["Si", 0.668, 0.1676, 0.464], ["Si", 0.833, 0.5009, 0.4661], ["Si", 0.9988, 0.8328, 0.4661], ["Si", 0.9984, 0.3338, 0.4641], ["C", 0.1667, 0.5, 0.4531], ["C", 0.3333, 0.8333, 0.4531], ["C", 0.1667, 1.0, 0.4531], ["C", 0.3333, 0.3333, 0.4531], ["C", 0.5, 0.6667, 0.4531], ["C", 0.5, 0.1667, 0.4531], ["C", 0.6667, 0.5, 0.4531], ["C", 0.8333, 0.8333, 0.4531], ["C", 0.6667, 1.0, 0.4531], ["C", 0.8333, 0.3333, 0.4531], ["C", 0.0, 0.6667, 0.4531], ["C", 0.0, 0.1667, 0.4531], ["Si", 0.1667, 0.5, 0.4177], ["Si", 0.3333, 0.8333, 0.4177], ["Si", 0.1667, 1.0, 0.4177], ["Si", 0.3333, 0.3333, 0.4177], ["Si", 0.5, 0.6667, 0.4177], ["Si", 0.5, 0.1667, 0.4177], ["Si", 0.6667, 0.5, 0.4177], ["Si", 0.8333, 0.8333, 0.4177], ["Si", 0.6667, 1.0, 0.4177], ["Si", 0.8333, 0.3333, 0.4177], ["Si", 0.0, 0.6667, 0.4177], ["Si", 0.0, 0.1667, 0.4177], ["C", 0.1667, 0.6667, 0.406], ["C", 0.3333, 0.0, 0.406], ["C", 0.1667, 0.1667, 0.406], ["C", 0.3333, 0.5, 0.406], ["C", 0.5, 0.8333, 0.406], ["C", 0.5, 0.3333, 0.406], ["C", 0.6667, 0.6667, 0.406], ["C", 0.8333, 0.0, 0.406], ["C", 0.6667, 0.1667, 0.406], ["C", 0.8333, 0.5, 0.406], ["C", 0.0, 0.8333, 0.406], ["C", 0.0, 0.3333, 0.406], ["Si", 0.1667, 0.6667, 0.3707], ["Si", 0.3333, 0.0, 0.3707], ["Si", 0.1667, 0.1667, 0.3707], ["Si", 0.3333, 0.5, 0.3707], ["Si", 0.5, 0.8333, 0.3707], ["Si", 0.5, 0.3333, 0.3707], ["Si", 0.6667, 0.6667, 0.3707], ["Si", 0.8333, 0.0, 0.3707], ["Si", 0.6667, 0.1667, 0.3707], ["Si", 0.8333, 0.5, 0.3707], ["Si", 0.0, 0.8333, 0.3707], ["Si", 0.0, 0.3333, 0.3707], ["C", 1.0, 0.5, 0.3591], ["C", 0.1667, 0.8333, 0.3591], ["C", 0.0, 0.0, 0.3591], ["C", 0.1667, 0.3333, 0.3591], ["C", 0.3333, 0.6667, 0.3591], ["C", 0.3333, 0.1667, 0.3591], ["C", 0.5, 0.5, 0.3591], ["C", 0.6667, 0.8333, 0.3591], ["C", 0.5, 1.0, 0.3591], ["C", 0.6667, 0.3333, 0.3591], ["C", 0.8333, 0.6667, 0.3591], ["C", 0.8333, 0.1667, 0.3591], ["Si", 1.0, 0.5, 0.3237], ["Si", 0.1667, 0.8333, 0.3237], ["Si", 0.0, 0.0, 0.3237], ["Si", 0.1667, 0.3333, 0.3237], ["Si", 0.3333, 0.6667, 0.3237], ["Si", 0.3333, 0.1667, 0.3237], ["Si", 0.5, 0.5, 0.3237], ["Si", 0.6667, 0.8333, 0.3237], ["Si", 0.5, 1.0, 0.3237], ["Si", 0.6667, 0.3333, 0.3237], ["Si", 0.8333, 0.6667, 0.3237], ["Si", 0.8333, 0.1667, 0.3237], ["C", 0.1667, 0.6667, 0.3119], ["C", 0.3333, 0.0, 0.3119], ["C", 0.1667, 0.1667, 0.3119], ["C", 0.3333, 0.5, 0.3119], ["C", 0.5, 0.8333, 0.3119], ["C", 0.5, 0.3333, 0.3119], ["C", 0.6667, 0.6667, 0.3119], ["C", 0.8333, 0.0, 0.3119], ["C", 0.6667, 0.1667, 0.3119], ["C", 0.8333, 0.5, 0.3119], ["C", 0.0, 0.8333, 0.3119], ["C", 0.0, 0.3333, 0.3119], ["H", 0.1667, 0.6667, 0.2919], ["H", 0.3333, 0.0, 0.2919], ["H", 0.1667, 0.1667, 0.2919], ["H", 0.3333, 0.5, 0.2919], ["H", 0.5, 0.8333, 0.2919], ["H", 0.5, 0.3333, 0.2919], ["H", 0.6667, 0.6667, 0.2919], ["H", 0.8333, 0.0, 0.2919], ["H", 0.6667, 0.1667, 0.2919], ["H", 0.8333, 0.5, 0.2919], ["H", 0.0, 0.8333, 0.2919], ["H", 0.0, 0.3333, 0.2919], ["Si", 0.0054, 0.5028, 0.9988], ["Si", 0.165, 0.8365, 0.0082], ["Si", 0.9983, 0.0011, 0.9972], ["Si", 0.1645, 0.3333, 0.9985], ["Si", 0.3356, 0.6679, 0.0105], ["Si", 0.3298, 0.1695, 0.9994], ["Si", 0.5035, 0.5043, 0.9978], ["Si", 0.6645, 0.8353, 0.9983], ["Si", 0.484, 0.9871, 0.9994], ["Si", 0.6602, 0.3273, 0.9973], ["Si", 0.8333, 0.6621, 0.9986], ["Si", 0.8319, 0.1691, 0.998], ["C", 0.1675, 0.6696, 0.0132], ["C", 0.3308, 0.0034, 0.013], ["C", 0.1631, 0.1667, 0.0111], ["C", 0.3334, 0.4993, 0.0117], ["C", 0.5014, 0.8347, 0.0133], ["C", 0.4987, 0.3355, 0.0108], ["C", 0.6684, 0.669, 0.0106], ["C", 0.8325, 0.001, 0.0103], ["C", 0.6577, 0.1592, 0.0099], ["C", 0.8328, 0.4953, 0.0104], ["C", 0.9965, 0.8329, 0.0115], ["C", 0.9999, 0.3351, 0.0112], ["Si", 0.1655, 0.6662, 0.049], ["Si", 0.3342, 0.0023, 0.0481], ["Si", 0.1651, 0.1666, 0.0463], ["Si", 0.3337, 0.4982, 0.0477], ["Si", 0.5025, 0.8353, 0.0483], ["Si", 0.5006, 0.3345, 0.0462], ["Si", 0.6673, 0.6667, 0.0461], ["Si", 0.8338, 0.0007, 0.0459], ["Si", 0.6654, 0.1657, 0.0459], ["Si", 0.832, 0.4977, 0.0461], ["Si", 0.9983, 0.8338, 0.0475], ["Si", 0.9989, 0.3325, 0.0464], ["C", 0.1667, 0.5, 0.0587], ["C", 0.3333, 0.8333, 0.0587], ["C", 0.1667, 1.0, 0.0587], ["C", 0.3333, 0.3333, 0.0587], ["C", 0.5, 0.6667, 0.0587], ["C", 0.5, 0.1667, 0.0587], ["C", 0.6667, 0.5, 0.0587], ["C", 0.8333, 0.8333, 0.0587], ["C", 0.6667, 1.0, 0.0587], ["C", 0.8333, 0.3333, 0.0587], ["C", 0.0, 0.6667, 0.0587], ["C", 0.0, 0.1667, 0.0587], ["Si", 0.1667, 0.5, 0.094], ["Si", 0.3333, 0.8333, 0.094], ["Si", 0.1667, 1.0, 0.094], ["Si", 0.3333, 0.3333, 0.094], ["Si", 0.5, 0.6667, 0.094], ["Si", 0.5, 0.1667, 0.094], ["Si", 0.6667, 0.5, 0.094], ["Si", 0.8333, 0.8333, 0.094], ["Si", 0.6667, 1.0, 0.094], ["Si", 0.8333, 0.3333, 0.094], ["Si", 0.0, 0.6667, 0.094], ["Si", 0.0, 0.1667, 0.094], ["C", 0.1667, 0.6667, 0.1058], ["C", 0.3333, 0.0, 0.1058], ["C", 0.1667, 0.1667, 0.1058], ["C", 0.3333, 0.5, 0.1058], ["C", 0.5, 0.8333, 0.1058], ["C", 0.5, 0.3333, 0.1058], ["C", 0.6667, 0.6667, 0.1058], ["C", 0.8333, 0.0, 0.1058], ["C", 0.6667, 0.1667, 0.1058], ["C", 0.8333, 0.5, 0.1058], ["C", 0.0, 0.8333, 0.1058], ["C", 0.0, 0.3333, 0.1058], ["Si", 0.1667, 0.6667, 0.1411], ["Si", 0.3333, 0.0, 0.1411], ["Si", 0.1667, 0.1667, 0.1411], ["Si", 0.3333, 0.5, 0.1411], ["Si", 0.5, 0.8333, 0.1411], ["Si", 0.5, 0.3333, 0.1411], ["Si", 0.6667, 0.6667, 0.1411], ["Si", 0.8333, 0.0, 0.1411], ["Si", 0.6667, 0.1667, 0.1411], ["Si", 0.8333, 0.5, 0.1411], ["Si", 0.0, 0.8333, 0.1411], ["Si", 0.0, 0.3333, 0.1411], ["C", 1.0, 0.5, 0.1527], ["C", 0.1667, 0.8333, 0.1527], ["C", 0.0, 0.0, 0.1527], ["C", 0.1667, 0.3333, 0.1527], ["C", 0.3333, 0.6667, 0.1527], ["C", 0.3333, 0.1667, 0.1527], ["C", 0.5, 0.5, 0.1527], ["C", 0.6667, 0.8333, 0.1527], ["C", 0.5, 1.0, 0.1527], ["C", 0.6667, 0.3333, 0.1527], ["C", 0.8333, 0.6667, 0.1527], ["C", 0.8333, 0.1667, 0.1527], ["Si", 1.0, 0.5, 0.1881], ["Si", 0.1667, 0.8333, 0.1881], ["Si", 0.0, 0.0, 0.1881], ["Si", 0.1667, 0.3333, 0.1881], ["Si", 0.3333, 0.6667, 0.1881], ["Si", 0.3333, 0.1667, 0.1881], ["Si", 0.5, 0.5, 0.1881], ["Si", 0.6667, 0.8333, 0.1881], ["Si", 0.5, 1.0, 0.1881], ["Si", 0.6667, 0.3333, 0.1881], ["Si", 0.8333, 0.6667, 0.1881], ["Si", 0.8333, 0.1667, 0.1881], ["C", 0.1667, 0.6667, 0.1999], ["C", 0.3333, 0.0, 0.1999], ["C", 0.1667, 0.1667, 0.1999], ["C", 0.3333, 0.5, 0.1999], ["C", 0.5, 0.8333, 0.1999], ["C", 0.5, 0.3333, 0.1999], ["C", 0.6667, 0.6667, 0.1999], ["C", 0.8333, 0.0, 0.1999], ["C", 0.6667, 0.1667, 0.1999], ["C", 0.8333, 0.5, 0.1999], ["C", 0.0, 0.8333, 0.1999], ["C", 0.0, 0.3333, 0.1999], ["H", 0.1667, 0.6667, 0.2199], ["H", 0.3333, 0.0, 0.2199], ["H", 0.1667, 0.1667, 0.2199], ["H", 0.3333, 0.5, 0.2199], ["H", 0.5, 0.8333, 0.2199], ["H", 0.5, 0.3333, 0.2199], ["H", 0.6667, 0.6667, 0.2199], ["H", 0.8333, 0.0, 0.2199], ["H", 0.6667, 0.1667, 0.2199], ["H", 0.8333, 0.5, 0.2199], ["H", 0.0, 0.8333, 0.2199], ["H", 0.0, 0.3333, 0.2199], ["Ba", 0.6221, 0.0542, 0.9393], ["O", 0.4462, 0.3821, 0.848], ["O", 0.9993, 0.7823, 0.9121], ["O", 0.8775, 0.6204, 0.8574], ["Ba", 0.4362, 0.0483, 0.5629], ["O", 0.9988, 0.4211, 0.9018], ["Ba", 0.763, 0.7648, 0.9358], ["O", 0.0362, 0.2953, 0.6684], ["O", 0.8378, 0.1829, 0.9681], ["Ba", 0.5212, 0.7207, 0.686], ["O", 0.1824, 0.3516, 0.9689], ["La", 0.5717, 0.6532, 0.5755], ["O", 0.3143, 0.168, 0.5428], ["O", 0.4899, 0.4761, 0.6695], ["O", 0.7721, 0.9911, 0.9074], ["O", 0.9181, 0.6153, 0.6726], ["Ba", 0.495, 0.9609, 0.8769], ["Ba", 0.3031, 0.4747, 0.634], ["O", 0.0527, 0.0442, 0.721], ["Ba", 0.9149, 0.3756, 0.631], ["O", 0.2666, 0.3078, 0.9102], ["O", 0.0474, 0.2638, 0.6039], ["O", 0.6953, 0.2413, 0.8631], ["O", 0.7919, 0.8372, 0.6028], ["Ba", 0.4035, 0.5921, 0.8256], ["La", 0.9382, 0.3001, 0.8651], ["O", 0.2325, 0.8852, 0.8594], ["O", 0.1386, 0.0085, 0.6639], ["Ba", 0.2383, 0.2502, 0.6907], ["Ba", 0.2013, 0.9199, 0.944], ["Ba", 0.1823, 0.3067, 0.5619], ["O", 0.0125, 0.4986, 0.5441], ["O", 0.4972, 0.5138, 0.9678], ["O", 0.6407, 0.4965, 0.9107], ["O", 0.2451, 0.2516, 0.7873], ["O", 0.0376, 0.9088, 0.798], ["Ba", 0.3299, 0.5341, 0.8859], ["Ba", 0.785, 0.4475, 0.5736], ["O", 0.6259, 0.2874, 0.5414], ["Ba", 0.2489, 0.1338, 0.8741], ["O", 0.8259, 0.6683, 0.5452], ["Ba", 0.0153, 0.8715, 0.5766], ["Ba", 0.7492, 0.6384, 0.6362], ["O", 0.3467, 0.6599, 0.5427], ["O", 0.8511, 0.6658, 0.969], ["La", 0.6606, 0.434, 0.8706], ["Ba", 0.7589, 0.7674, 0.7626], ["O", 0.8751, 0.0533, 0.7728], ["Ba", 0.2014, 0.0443, 0.7541], ["Ba", 0.0807, 0.5206, 0.6927], ["O", 0.2789, 0.6581, 0.6635], ["Ba", 0.6492, 0.4795, 0.709], ["O", 0.6622, 0.8507, 0.5443], ["Ba", 0.8604, 0.481, 0.938], ["Ba", 0.4887, 0.3244, 0.8038], ["Ba", 0.0181, 0.1923, 0.9339], ["La", 0.0933, 0.6842, 0.8864], ["Ba", 0.071, 0.7339, 0.8241], ["O", 0.565, 0.4649, 0.6029], ["La", 0.9617, 0.8315, 0.6941], ["O", 0.1522, 0.3976, 0.7292], ["O", 0.1885, 0.8436, 0.5435], ["O", 0.6359, 0.8371, 0.9688], ["O", 0.8403, 0.1878, 0.5425], ["O", 0.14, 0.5139, 0.85], ["O", 0.9995, 0.9902, 0.9672], ["O", 0.4259, 0.9312, 0.9712], ["Ba", 0.8101, 0.8653, 0.871], ["O", 0.5433, 0.6317, 0.7293], ["O", 0.649, 0.3187, 0.967], ["La", 0.0211, 0.1066, 0.8055], ["O", 0.3252, 0.1545, 0.9696], ["O", 0.8682, 0.6889, 0.73], ["O", 0.3876, 0.6359, 0.5986], ["O", 0.4759, 0.4829, 0.5429], ["La", 0.3567, 0.4556, 0.7523], ["Ba", 0.1955, 0.6666, 0.5773], ["O", 0.3095, 0.7357, 0.9102], ["O", 0.4163, 0.1155, 0.913], ["O", 0.0541, 0.5413, 0.97], ["O", 0.5451, 0.7549, 0.8592], ["O", 0.7834, 0.8421, 0.6722], ["O", 0.6804, 0.2128, 0.6074], ["O", 0.0064, 0.0359, 0.5437], ["O", 0.9817, 0.6191, 0.6104], ["Ba", 0.9521, 0.0543, 0.6417], ["O", 0.5322, 0.5555, 0.7888], ["Ba", 0.92, 0.1692, 0.7313], ["Ba", 0.7845, 0.0583, 0.5815], ["Ba", 0.3219, 0.6206, 0.9521], ["O", 0.994, 0.1183, 0.8517], ["La", 0.4492, 0.3199, 0.9364], ["Ba", 0.4676, 0.2219, 0.6227], ["Ba", 0.1817, 0.8112, 0.6396], ["O", 0.2827, 0.9838, 0.6009], ["O", 0.4041, 0.2884, 0.7352]]}, "structure_after_r2scan": {"lattice_angstrom": [[9.228, 5.328, 0.0], [-9.228, 5.328, 0.0], [0.0, 0.0, 53.546]], "sites_fractional": [["Si", 0.0043, 0.5019, 0.5139], ["Si", 0.1691, 0.8315, 0.5132], ["Si", 0.9976, 0.0036, 0.5143], ["Si", 0.1651, 0.3338, 0.5034], ["Si", 0.3327, 0.6659, 0.5123], ["Si", 0.3342, 0.17, 0.5127], ["Si", 0.4988, 0.4964, 0.5125], ["Si", 0.6679, 0.8346, 0.5145], ["Si", 0.5012, 0.9992, 0.5031], ["Si", 0.659, 0.3285, 0.5123], ["Si", 0.8315, 0.6648, 0.5153], ["Si", 0.8309, 0.1656, 0.5132], ["C", 0.1671, 0.6665, 0.5002], ["C", 0.3333, 0.0014, 0.5], ["C", 0.1657, 0.1657, 0.5], ["C", 0.3337, 0.5004, 0.4994], ["C", 0.501, 0.8316, 0.5], ["C", 0.4977, 0.3326, 0.4994], ["C", 0.666, 0.6667, 0.5016], ["C", 0.8321, 0.0001, 0.501], ["C", 0.6679, 0.1671, 0.4991], ["C", 0.8328, 0.498, 0.502], ["C", 0.0006, 0.8348, 0.5024], ["C", 0.9972, 0.3327, 0.5001], ["Si", 0.1658, 0.6664, 0.4654], ["Si", 0.3326, 0.0004, 0.4643], ["Si", 0.1665, 0.1658, 0.4643], ["Si", 0.334, 0.5006, 0.4641], ["Si", 0.5004, 0.8323, 0.4643], ["Si", 0.5, 0.3337, 0.465], ["Si", 0.6678, 0.6669, 0.4661], ["Si", 0.8329, 0.999, 0.4658], ["Si", 0.6677, 0.1673, 0.464], ["Si", 0.8333, 0.5007, 0.4662], ["Si", 0.9988, 0.8325, 0.4663], ["Si", 0.9986, 0.3331, 0.4644], ["C", 0.1667, 0.5, 0.4531], ["C", 0.3333, 0.8333, 0.4531], ["C", 0.1667, 1.0, 0.4531], ["C", 0.3333, 0.3333, 0.4531], ["C", 0.5, 0.6667, 0.4531], ["C", 0.5, 0.1667, 0.4531], ["C", 0.6667, 0.5, 0.4531], ["C", 0.8333, 0.8333, 0.4531], ["C", 0.6667, 1.0, 0.4531], ["C", 0.8333, 0.3333, 0.4531], ["C", 0.0, 0.6667, 0.4531], ["C", 0.0, 0.1667, 0.4531], ["Si", 0.1667, 0.5, 0.4177], ["Si", 0.3333, 0.8333, 0.4177], ["Si", 0.1667, 1.0, 0.4177], ["Si", 0.3333, 0.3333, 0.4177], ["Si", 0.5, 0.6667, 0.4177], ["Si", 0.5, 0.1667, 0.4177], ["Si", 0.6667, 0.5, 0.4177], ["Si", 0.8333, 0.8333, 0.4177], ["Si", 0.6667, 1.0, 0.4177], ["Si", 0.8333, 0.3333, 0.4177], ["Si", 0.0, 0.6667, 0.4177], ["Si", 0.0, 0.1667, 0.4177], ["C", 0.1667, 0.6667, 0.406], ["C", 0.3333, 0.0, 0.406], ["C", 0.1667, 0.1667, 0.406], ["C", 0.3333, 0.5, 0.406], ["C", 0.5, 0.8333, 0.406], ["C", 0.5, 0.3333, 0.406], ["C", 0.6667, 0.6667, 0.406], ["C", 0.8333, 0.0, 0.406], ["C", 0.6667, 0.1667, 0.406], ["C", 0.8333, 0.5, 0.406], ["C", 0.0, 0.8333, 0.406], ["C", 0.0, 0.3333, 0.406], ["Si", 0.1667, 0.6667, 0.3707], ["Si", 0.3333, 0.0, 0.3707], ["Si", 0.1667, 0.1667, 0.3707], ["Si", 0.3333, 0.5, 0.3707], ["Si", 0.5, 0.8333, 0.3707], ["Si", 0.5, 0.3333, 0.3707], ["Si", 0.6667, 0.6667, 0.3707], ["Si", 0.8333, 0.0, 0.3707], ["Si", 0.6667, 0.1667, 0.3707], ["Si", 0.8333, 0.5, 0.3707], ["Si", 0.0, 0.8333, 0.3707], ["Si", 0.0, 0.3333, 0.3707], ["C", 1.0, 0.5, 0.3591], ["C", 0.1667, 0.8333, 0.3591], ["C", 0.0, 0.0, 0.3591], ["C", 0.1667, 0.3333, 0.3591], ["C", 0.3333, 0.6667, 0.3591], ["C", 0.3333, 0.1667, 0.3591], ["C", 0.5, 0.5, 0.3591], ["C", 0.6667, 0.8333, 0.3591], ["C", 0.5, 1.0, 0.3591], ["C", 0.6667, 0.3333, 0.3591], ["C", 0.8333, 0.6667, 0.3591], ["C", 0.8333, 0.1667, 0.3591], ["Si", 1.0, 0.5, 0.3237], ["Si", 0.1667, 0.8333, 0.3237], ["Si", 0.0, 0.0, 0.3237], ["Si", 0.1667, 0.3333, 0.3237], ["Si", 0.3333, 0.6667, 0.3237], ["Si", 0.3333, 0.1667, 0.3237], ["Si", 0.5, 0.5, 0.3237], ["Si", 0.6667, 0.8333, 0.3237], ["Si", 0.5, 1.0, 0.3237], ["Si", 0.6667, 0.3333, 0.3237], ["Si", 0.8333, 0.6667, 0.3237], ["Si", 0.8333, 0.1667, 0.3237], ["C", 0.1667, 0.6667, 0.3119], ["C", 0.3333, 0.0, 0.3119], ["C", 0.1667, 0.1667, 0.3119], ["C", 0.3333, 0.5, 0.3119], ["C", 0.5, 0.8333, 0.3119], ["C", 0.5, 0.3333, 0.3119], ["C", 0.6667, 0.6667, 0.3119], ["C", 0.8333, 0.0, 0.3119], ["C", 0.6667, 0.1667, 0.3119], ["C", 0.8333, 0.5, 0.3119], ["C", 0.0, 0.8333, 0.3119], ["C", 0.0, 0.3333, 0.3119], ["H", 0.1667, 0.6667, 0.2919], ["H", 0.3333, 0.0, 0.2919], ["H", 0.1667, 0.1667, 0.2919], ["H", 0.3333, 0.5, 0.2919], ["H", 0.5, 0.8333, 0.2919], ["H", 0.5, 0.3333, 0.2919], ["H", 0.6667, 0.6667, 0.2919], ["H", 0.8333, 0.0, 0.2919], ["H", 0.6667, 0.1667, 0.2919], ["H", 0.8333, 0.5, 0.2919], ["H", 0.0, 0.8333, 0.2919], ["H", 0.0, 0.3333, 0.2919], ["Si", 0.0081, 0.5038, 0.9993], ["Si", 0.1665, 0.8359, 0.0083], ["Si", 0.9992, 0.9999, 0.9976], ["Si", 0.1644, 0.3324, 0.9984], ["Si", 0.3366, 0.668, 0.0098], ["Si", 0.3308, 0.1696, 0.999], ["Si", 0.5045, 0.504, 0.9979], ["Si", 0.6662, 0.8346, 0.9981], ["Si", 0.486, 0.9871, 0.9994], ["Si", 0.6605, 0.3264, 0.9976], ["Si", 0.8357, 0.6613, 0.998], ["Si", 0.8337, 0.1697, 0.9976], ["C", 0.1688, 0.6695, 0.0139], ["C", 0.3321, 0.0036, 0.0127], ["C", 0.1643, 0.1664, 0.011], ["C", 0.3339, 0.4991, 0.0115], ["C", 0.5026, 0.8338, 0.0131], ["C", 0.4993, 0.335, 0.0107], ["C", 0.6705, 0.6687, 0.0103], ["C", 0.8336, 0.0014, 0.0101], ["C", 0.6599, 0.1593, 0.0099], ["C", 0.8337, 0.4949, 0.0103], ["C", 0.9976, 0.8318, 0.0114], ["C", 0.0006, 0.3346, 0.0112], ["Si", 0.1657, 0.6662, 0.0492], ["Si", 0.334, 0.0023, 0.0479], ["Si", 0.1652, 0.1666, 0.0462], ["Si", 0.3338, 0.4984, 0.0475], ["Si", 0.5026, 0.8348, 0.0481], ["Si", 0.5004, 0.3343, 0.0461], ["Si", 0.6679, 0.6666, 0.0459], ["Si", 0.8339, 0.0008, 0.0458], ["Si", 0.6656, 0.1653, 0.0457], ["Si", 0.832, 0.4974, 0.0459], ["Si", 0.9986, 0.8336, 0.0474], ["Si", 0.9987, 0.3321, 0.0463], ["C", 0.1667, 0.5, 0.0587], ["C", 0.3333, 0.8333, 0.0587], ["C", 0.1667, 1.0, 0.0587], ["C", 0.3333, 0.3333, 0.0587], ["C", 0.5, 0.6667, 0.0587], ["C", 0.5, 0.1667, 0.0587], ["C", 0.6667, 0.5, 0.0587], ["C", 0.8333, 0.8333, 0.0587], ["C", 0.6667, 1.0, 0.0587], ["C", 0.8333, 0.3333, 0.0587], ["C", 0.0, 0.6667, 0.0587], ["C", 0.0, 0.1667, 0.0587], ["Si", 0.1667, 0.5, 0.094], ["Si", 0.3333, 0.8333, 0.094], ["Si", 0.1667, 1.0, 0.094], ["Si", 0.3333, 0.3333, 0.094], ["Si", 0.5, 0.6667, 0.094], ["Si", 0.5, 0.1667, 0.094], ["Si", 0.6667, 0.5, 0.094], ["Si", 0.8333, 0.8333, 0.094], ["Si", 0.6667, 1.0, 0.094], ["Si", 0.8333, 0.3333, 0.094], ["Si", 0.0, 0.6667, 0.094], ["Si", 0.0, 0.1667, 0.094], ["C", 0.1667, 0.6667, 0.1058], ["C", 0.3333, 0.0, 0.1058], ["C", 0.1667, 0.1667, 0.1058], ["C", 0.3333, 0.5, 0.1058], ["C", 0.5, 0.8333, 0.1058], ["C", 0.5, 0.3333, 0.1058], ["C", 0.6667, 0.6667, 0.1058], ["C", 0.8333, 0.0, 0.1058], ["C", 0.6667, 0.1667, 0.1058], ["C", 0.8333, 0.5, 0.1058], ["C", 0.0, 0.8333, 0.1058], ["C", 0.0, 0.3333, 0.1058], ["Si", 0.1667, 0.6667, 0.1411], ["Si", 0.3333, 0.0, 0.1411], ["Si", 0.1667, 0.1667, 0.1411], ["Si", 0.3333, 0.5, 0.1411], ["Si", 0.5, 0.8333, 0.1411], ["Si", 0.5, 0.3333, 0.1411], ["Si", 0.6667, 0.6667, 0.1411], ["Si", 0.8333, 0.0, 0.1411], ["Si", 0.6667, 0.1667, 0.1411], ["Si", 0.8333, 0.5, 0.1411], ["Si", 0.0, 0.8333, 0.1411], ["Si", 0.0, 0.3333, 0.1411], ["C", 1.0, 0.5, 0.1527], ["C", 0.1667, 0.8333, 0.1527], ["C", 0.0, 0.0, 0.1527], ["C", 0.1667, 0.3333, 0.1527], ["C", 0.3333, 0.6667, 0.1527], ["C", 0.3333, 0.1667, 0.1527], ["C", 0.5, 0.5, 0.1527], ["C", 0.6667, 0.8333, 0.1527], ["C", 0.5, 1.0, 0.1527], ["C", 0.6667, 0.3333, 0.1527], ["C", 0.8333, 0.6667, 0.1527], ["C", 0.8333, 0.1667, 0.1527], ["Si", 1.0, 0.5, 0.1881], ["Si", 0.1667, 0.8333, 0.1881], ["Si", 0.0, 0.0, 0.1881], ["Si", 0.1667, 0.3333, 0.1881], ["Si", 0.3333, 0.6667, 0.1881], ["Si", 0.3333, 0.1667, 0.1881], ["Si", 0.5, 0.5, 0.1881], ["Si", 0.6667, 0.8333, 0.1881], ["Si", 0.5, 1.0, 0.1881], ["Si", 0.6667, 0.3333, 0.1881], ["Si", 0.8333, 0.6667, 0.1881], ["Si", 0.8333, 0.1667, 0.1881], ["C", 0.1667, 0.6667, 0.1999], ["C", 0.3333, 0.0, 0.1999], ["C", 0.1667, 0.1667, 0.1999], ["C", 0.3333, 0.5, 0.1999], ["C", 0.5, 0.8333, 0.1999], ["C", 0.5, 0.3333, 0.1999], ["C", 0.6667, 0.6667, 0.1999], ["C", 0.8333, 0.0, 0.1999], ["C", 0.6667, 0.1667, 0.1999], ["C", 0.8333, 0.5, 0.1999], ["C", 0.0, 0.8333, 0.1999], ["C", 0.0, 0.3333, 0.1999], ["H", 0.1667, 0.6667, 0.2199], ["H", 0.3333, 0.0, 0.2199], ["H", 0.1667, 0.1667, 0.2199], ["H", 0.3333, 0.5, 0.2199], ["H", 0.5, 0.8333, 0.2199], ["H", 0.5, 0.3333, 0.2199], ["H", 0.6667, 0.6667, 0.2199], ["H", 0.8333, 0.0, 0.2199], ["H", 0.6667, 0.1667, 0.2199], ["H", 0.8333, 0.5, 0.2199], ["H", 0.0, 0.8333, 0.2199], ["H", 0.0, 0.3333, 0.2199], ["Ba", 0.6219, 0.0489, 0.9387], ["O", 0.4592, 0.3554, 0.8491], ["O", 0.0271, 0.8647, 0.9071], ["O", 0.8782, 0.6169, 0.8589], ["Ba", 0.4564, 0.043, 0.5607], ["O", 0.9902, 0.4248, 0.8973], ["Ba", 0.7705, 0.7654, 0.9361], ["O", 0.0459, 0.2444, 0.6709], ["O", 0.8415, 0.1864, 0.9674], ["Ba", 0.5413, 0.6649, 0.6862], ["O", 0.1791, 0.3493, 0.9687], ["La", 0.5968, 0.6356, 0.5754], ["O", 0.3185, 0.1581, 0.5425], ["O", 0.5148, 0.4251, 0.6698], ["O", 0.762, 0.9876, 0.9063], ["O", 0.9649, 0.5857, 0.671], ["Ba", 0.496, 0.947, 0.8757], ["Ba", 0.3338, 0.4308, 0.6318], ["O", 0.0774, 0.9941, 0.7226], ["Ba", 0.9554, 0.3533, 0.6312], ["O", 0.276, 0.3197, 0.9107], ["O", 0.0737, 0.223, 0.6059], ["O", 0.701, 0.2308, 0.8561], ["O", 0.8015, 0.8045, 0.6023], ["Ba", 0.4191, 0.5484, 0.8261], ["La", 0.9392, 0.2821, 0.862], ["O", 0.2288, 0.8594, 0.8598], ["O", 0.1571, 0.9636, 0.6646], ["Ba", 0.2628, 0.2056, 0.6914], ["Ba", 0.2084, 0.9231, 0.9445], ["Ba", 0.2211, 0.3157, 0.5638], ["O", 0.0227, 0.4996, 0.5436], ["O", 0.4988, 0.5134, 0.9678], ["O", 0.6754, 0.4966, 0.9131], ["O", 0.2722, 0.1977, 0.7871], ["O", 0.0507, 0.8567, 0.7949], ["Ba", 0.2973, 0.5341, 0.8854], ["Ba", 0.8075, 0.4263, 0.5732], ["O", 0.628, 0.294, 0.5413], ["Ba", 0.2433, 0.1191, 0.8768], ["O", 0.8274, 0.6619, 0.5457], ["Ba", 0.0373, 0.8701, 0.5757], ["Ba", 0.7788, 0.6029, 0.6352], ["O", 0.3522, 0.6633, 0.5415], ["O", 0.8571, 0.6618, 0.9683], ["La", 0.6687, 0.4147, 0.8725], ["Ba", 0.7917, 0.7196, 0.7633], ["O", 0.8924, 0.012, 0.7738], ["Ba", 0.2334, 0.9943, 0.7547], ["Ba", 0.1106, 0.4778, 0.6934], ["O", 0.3038, 0.6103, 0.6623], ["Ba", 0.671, 0.4291, 0.709], ["O", 0.6643, 0.8409, 0.5446], ["Ba", 0.8644, 0.4524, 0.9399], ["Ba", 0.5143, 0.2788, 0.8078], ["Ba", 0.0241, 0.1749, 0.9343], ["La", 0.0758, 0.7001, 0.8888], ["Ba", 0.0727, 0.6863, 0.8247], ["O", 0.5751, 0.4362, 0.6037], ["La", 0.9843, 0.7842, 0.6947], ["O", 0.1858, 0.351, 0.7296], ["O", 0.196, 0.8406, 0.5429], ["O", 0.6398, 0.8363, 0.9685], ["O", 0.8237, 0.1809, 0.5427], ["O", 0.1374, 0.4786, 0.8439], ["O", 0.9997, 0.9853, 0.9676], ["O", 0.428, 0.9307, 0.9712], ["Ba", 0.808, 0.8546, 0.8711], ["O", 0.5701, 0.58, 0.7299], ["O", 0.647, 0.3149, 0.9674], ["La", 0.0423, 0.0585, 0.8047], ["O", 0.3266, 0.1564, 0.9691], ["O", 0.8958, 0.6342, 0.73], ["O", 0.3742, 0.566, 0.5935], ["O", 0.4793, 0.479, 0.5422], ["La", 0.387, 0.4014, 0.7533], ["Ba", 0.2183, 0.6674, 0.5774], ["O", 0.29, 0.7367, 0.9125], ["O", 0.4335, 0.1258, 0.9125], ["O", 0.0632, 0.5478, 0.9708], ["O", 0.529, 0.7329, 0.8602], ["O", 0.8039, 0.7896, 0.6729], ["O", 0.7202, 0.2039, 0.6077], ["O", 0.0058, 0.0312, 0.5441], ["O", 0.0014, 0.5948, 0.6102], ["Ba", 0.9693, 0.0157, 0.6431], ["O", 0.5588, 0.5078, 0.7905], ["Ba", 0.9501, 0.1249, 0.7313], ["Ba", 0.8171, 0.0465, 0.58], ["Ba", 0.3249, 0.619, 0.9523], ["O", 0.9956, 0.0957, 0.85], ["La", 0.4608, 0.3268, 0.9363], ["Ba", 0.4985, 0.1921, 0.6239], ["Ba", 0.2043, 0.7728, 0.6407], ["O", 0.3164, 0.9587, 0.6003], ["O", 0.4329, 0.2385, 0.7342]]}, "definitions": "The barrier for holes is the channel's valence edge less the insulator's, and that for electrons is the insulator's conduction edge less the channel's. By our own rule, the glass's valence edge passes over one filled level for every 20 anions, which in oxides usually puts it 0.2 to 0.7 eV under the highest, and with nitrogen can put it further. Its conduction edge passes over up to as many empty levels that are spread over fewer than ten atoms.", "run_times": ["r²SCAN and HSE06 on the channel's crystal (8 atoms): 8 s on 16 vCPUs (Intel Xeon).", "melt, quench and vibrations of the glass with PET-MAD, 6 runs (84 atoms): 1,101 to 1,841 s each on 4 vCPUs (AMD EPYC).", "r²SCAN relaxation of the glass in the DFT code, 6 runs (84 atoms): 346 to 811 s each on 16 vCPUs (AMD EPYC, Intel Xeon).", "levels of the glass in the DFT code, once with HSE06 and twice with dielectric-dependent PBE0, 6 runs (84 atoms): 245 to 793 s each on 16 vCPUs (AMD EPYC, Intel Xeon).", "melt and quench of the insulator on the channel with PET-MAD, 10 runs (264 atoms): 775 to 1,111 s each on 16 vCPUs (AMD EPYC).", "r²SCAN relaxation of the stack in the DFT code, 10 runs (360 atoms): 279 to 1,041 s each on 16 vCPUs (Intel Xeon)."]}